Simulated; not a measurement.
{"formula": "HfSi2", "space_group": "P6_222", "property": "Bader charges", "method": {"name": "r²SCAN, with Bader's analysis of the density", "program": "our DFT code", "known_error": "In our tests on over 100 crystals, our DFT code's and VASP's mean charges of an element differed by 0.01 e in the median, and by about 0.3 e at most, in perchlorates, where our DFT code's match a calculation with all the electrons."}, "notes": ["A Bader charge is not an oxidation state: in a salt it's usually smaller, and in an alloy it also counts how the atoms share the space.", "Our own script averages the atoms' charges, and gives any maximum of the density on a bond between two like atoms of a non-metal or metalloid to those atoms.", "Electrons between the atoms, as in an electride, count as an atom's unless the density has a maximum there.", "The values leave out spin–orbit coupling."], "caution": "The crystal's structure or ground state is in some doubt; see the notes after the results.", "values": {"mean_charges_e": {"Hf": 1.39, "Si": -0.7}, "mean_basin_volumes_Å3": {"Hf": 13.4, "Si": 17.3}}, "structure": {"cell": {"a": 4.935, "c": 6.83}, "sites": [["Hf", "3c", 0.5, 0, 0], ["Si", "6i", 0.1585, 0.317, 0]], "relaxed_in": "r²SCAN", "starting_structure": "a calculated one from the Alexandria database"}, "ground_state": {"method": "r²SCAN", "program": "our DFT code", "energy_above_hull_meV_per_atom": 112, "magnetic_order": "none"}, "notes_on_the_results": {"notes": ["The remaining notes are on the crystal's structure and ground state.", "Another structure of this formula, a measured one (COD 1538646) in space group Cmcm, lies 102 meV per atom below the crystal."]}, "run_times": {"this_property": ["Our DFT code, r²SCAN single point with Bader charges (9 atoms, 800 k-points): 33 s on 4 vCPUs (AMD EPYC)."]}}